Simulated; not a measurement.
{"formula": "Nb2RuGa3", "space_group": "P6_3/mmc", "property": "Mössbauer parameters", "of": {"nucleus": "99Ru"}, "method": {"name": "r²SCAN", "program": "dft", "known_error": "In our tests its isomer shifts missed 11 measured ones by 0.06 mm/s on average, of a range of 1.9."}, "notes": ["The parameters are for atoms at rest. Velocities are for the γ ray of 89.4 keV. The coupling is eQVzz, for the excited level's tabulated quadrupole moment Q of +231 mb (Stone, IAEA, INDC(NDS)-0833, 2021).", "The isomer shift is against Ru metal, from the density at the nucleus by a straight line that is fitted to the measured shifts of 11 sites. Four of those are complex ions, which we calculated in salts of our own choice. We haven't compared this nucleus's calculated couplings with measured ones."], "structure": {"cell": {"a": 5.125, "c": 8.044}, "sites": [["Nb", "4f", "1/3", "2/3", 0.0701], ["Ru", "2a", 0, 0, 0], ["Ga", "6h", 0.8295, 0.659, 0.25]], "relaxed_in": "r²SCAN", "starting_structure": "a calculated one from the Alexandria database"}, "values": {"sites": {"Ru": {"isomer_shift_mm_per_s": -0.28, "quadrupole_coupling_mm_per_s": -0.03, "Vzz_1e21_V_per_m2": -0.42, "asymmetry": 0, "Vzz_axis": "along c"}}}, "ground_state": {"method": "r²SCAN", "program": "dft", "energy_above_hull_meV_per_atom": 43, "magnetic_order": "none"}, "notes_on_the_results": {"notes": ["By Löwdin's projections, Ru's d orbitals hold 7.44 electrons, and dxy + dx²−y² − (dxz + dyz)/2 − dz² is −0.19, with z along the axis of Vzz. These counts move charge from anions to cations, so they compare only between sites with like neighbours, and to about 0.03 electron. A positive imbalance makes Vzz more positive, but uneven p orbitals, which aren't counted, often outweigh it."]}, "run_times": {"this_property": ["r²SCAN single point with electric field gradients (12 atoms, 1,176 k-points): 10 s on 16 vCPUs (Intel Xeon).", "r²SCAN single point with electric field gradients (12 atoms, 600 k-points): 34 s on 4 vCPUs (Intel Xeon).", "r²SCAN single point (12 atoms, 600 k-points): 43 s on 4 vCPUs (Intel Xeon).", "Together these used 7.8 vCPU-minutes."]}}